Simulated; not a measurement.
{"formula": "Sc4Ir3Zn", "space_group": "R-3m", "property": "surface energy and work function", "of": {"face": "(0 1 -1 2)", "terminations": ["half a plane of IrZn, with 2 Sc at 0.93 Å beneath it as cut", "half a plane of IrZn, with 2 Sc at 0.93 Å beneath it as cut"]}, "method": {"name": "r²SCAN on a slab", "program": "dft", "known_error": "In our r²SCAN tests, work functions were 0.2 eV too low on average and up to 0.7 (37 faces of 16 crystals), and five elements' mean surface energies within 21% of measurement; compounds' are untested."}, "notes": ["The surface stress is rough: in our test on one face of a metal, it went from 0.8 to 1.9 N/m with the mesh and the thickness.", "The cut leaves half of one plane on each side, and a face that ends in a whole plane can have very different values.", "The cut breaks 22.0 Sc–Ir (2.77 to 2.82 Å), 16.5 Sc–Sc (3.20 to 3.29 Å), 11.0 Sc–Zn (2.81 to 2.85 Å), 8.3 Ir–Ir (3.25 Å) and 8.3 Ir–Zn (3.22 Å) bonds per nm², for the two new faces together.", "The slab's two sides end in the same planes, but their atoms may lie differently, so its energy and stress are their means, and any pair of numbers has one for each.", "The slab is bare and stoichiometric. A learned potential (PET-OMat) chose its cut and starting positions, from which r²SCAN relaxed it, with its middle held. A reconstruction may have been missed, and no other thickness was tried.", "The values leave out spin–orbit coupling."], "caution": "The crystal's structure or ground state is in some doubt; see the notes after the results.", "structure": {"cell": {"a": 4.565, "c": 22.512}, "sites": [["Sc", "6c", 0, 0, 0.1231], ["Sc", "6c", 0, 0, 0.3735], ["Ir", "3a", 0, 0, 0], ["Ir", "6c", 0, 0, 0.2489], ["Zn", "3b", 0, 0, 0.5]], "relaxed_in": "r²SCAN", "starting_structure": "a guess, made by putting other elements into another crystal's structure, and relaxing or resizing it with learned potentials", "slab": {"atoms": 48, "thickness_A": 11.2, "surface_cell": {"a": 7.95, "b": 9.13, "gamma": 90.0}}}, "values": {"mean_surface_energy_J_per_m2": 1.85, "work_function_eV": [3.49, 3.49], "mean_tensile_surface_stress_averaged_over_directions_N_per_m": 2.4, "outer_atoms_move_out_from_slab_middle_A": [{"Ir": -0.42, "Zn": -0.3}, {"Ir": -0.42, "Zn": -0.3}]}, "ground_state": {"method": "r²SCAN", "program": "dft", "energy_above_hull_meV_per_atom": 0, "magnetic_order": "none"}, "notes_on_the_results": {"notes": ["Another cut of this face gives 1.91 J/m², as the mean of its two sides.", "Another cut of this face gives 1.91 J/m².", "The remaining notes are on the crystal's structure and ground state.", "Learned potentials relaxed some other structures of this formula and put them higher, and DFT didn't calculate them, so one may still be lower."]}, "run_times": {"this_property": ["The learned potential PET-OMat, first guess at the structure, which DFT may not use (8 atoms): 10 s on 4 vCPUs (AMD EPYC).", "The learned potential PET-OMat, screening and relaxations of candidate slabs, 3 runs (at most 112 atoms): from 41 s (1 face) to 3.8 min (15 faces) on 16 vCPUs, summing to 5.6 min.", "r²SCAN relaxation in a fixed cell, 7 runs (cell with vacuum): from 18 s (16 atoms, 64 k-points, 5 steps) to 6.1 min (48 atoms, 20 k-points, 7 steps) on 16 vCPUs (Intel Xeon), summing to 15 min.", "r²SCAN single point, 3 runs: from 78 s (16 atoms, 144 k-points, cell with vacuum) to 3.3 min (8 atoms, 1,428 k-points) on 4 vCPUs (Intel Xeon), summing to 6.3 min.", "r²SCAN single point, 10 runs: from 45 s (8 atoms, 1,512 k-points) to 6.2 min (48 atoms, 42 k-points, cell with vacuum) on 16 vCPUs (Intel Xeon), summing to 21 min.", "Together these used 12 vCPU-hours.", "These runs were for 7 cuts of its faces together."]}}